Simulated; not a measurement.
{"material": "amorphous Al₀.₇Zr₀.₃O₁.₆₅ on 4H-SiC", "family": "amorphous insulators on GaN and silicon carbide", "design": {"channel": "4H-SiC", "host": "Al", "guest": "Zr", "share": 0.3, "nitrogen": 0}, "what": "one cell of amorphous Al₀.₇Zr₀.₃O₁.₆₅", "formula": "Al30Zr13O71", "method": "Quenched from the melt with the learned potential PET-MAD, which also gave the vibrations, and relaxed with its cell in r²SCAN (our DFT code). The gap with vibrations is from one snapshot, so its difference from the gap at rest is noisy. A gap is at Γ. It passes over one filled level for every 20 anions, and up to as many empty ones that are spread over fewer than ten atoms. The optical permittivity is from r²SCAN in VASP.", "check_against_measurements": {"summary": "Barriers for holes were compared with 18 photoemission values from three groups, mostly of simple oxides on GaN. A change of insulator within one group's values was 0.63 eV off, against 1.03 eV for predicting no change, but among the metal oxides alone it was hardly better than predicting no change. Barriers for electrons failed the same check (1.6 eV off, no better than no change), and oxynitrides, the interface's own dipole and the other properties are unchecked.", "properties": {"barrier for holes": {"bar": "missed, with an error in a change of 0.63 eV, where 0.5 was allowed and predicting no change gives 1.03", "least_change_taken_as_resolved": "0.65 eV"}}, "failed": {"barrier for electrons": "an error in a change of 1.63 eV, against a bar of 0.50 and 1.60 for predicting no change"}}, "known_limit": "Against 12 measured cases on GaN and SiC, ten of this method's conduction edges were within about 0.8 eV, as often high as low. MgO's was about 3 eV too low, and that of an oxide of Al and Ti 1.5 eV too high. So a change in the barrier for electrons between insulators was no better than predicting none.", "caveats": ["By our own rule, a cell is partly crystallised if its cations' strongest Bragg peak is over half a perfect crystal's. Glassy ones have 0.15 to 0.4 of it, and some lie between.", "The hybrid's gaps of these glasses can miss those of real films by about 2 eV either way. Silica's is 9.9 eV against a measured 8.9 (Afanas'ev and Stesmans, 2000), and MgO's barriers on GaN are 2.3 eV for holes and 0.1 for electrons, against a measured 1.2 and 2.8 (Supardan and colleagues, 2019)."], "quench_ps": 14.1, "partly_crystallised": false, "density_g_cm3": 3.663, "optical_permittivity_zz": 3.229, "gap_ev": {"r2scan": 4.52, "hse06": 5.629, "dielectric_dependent_pbe0": 6.958, "dielectric_dependent_pbe0_with_vibrations": 6.942}, "cations": {"Al": {"anions_around": 4.333, "median_bond_angstrom": 1.791}, "Zr": {"anions_around": 6.308, "median_bond_angstrom": 2.13}}, "largest_force_left_ev_angstrom": 0.046, "structure_from_learned_potential": {"lattice_angstrom": [[11.265, 0.0, 0.0], [0.0, 11.265, 0.0], [0.0, 0.0, 11.265]], "sites_fractional": [["O", 0.268, 0.3973, 0.094], ["O", 0.6687, 0.4068, 0.2375], ["Zr", 0.7178, 0.7078, 0.4834], ["Al", 0.0682, 0.6496, 0.9241], ["Al", 0.4613, 0.1751, 0.8946], ["O", 0.1047, 0.4982, 0.9092], ["O", 0.5842, 0.2462, 0.8183], ["Al", 0.4095, 0.138, 0.1106], ["Al", 0.2598, 0.3253, 0.2343], ["O", 0.9227, 0.4326, 0.0735], ["Al", 0.5803, 0.2722, 0.2712], ["O", 0.3826, 0.5728, 0.1955], ["O", 0.0984, 0.0149, 0.9411], ["Al", 0.9901, 0.1417, 0.9197], ["Al", 0.4015, 0.4808, 0.7403], ["Al", 0.3875, 0.719, 0.1417], ["Zr", 0.108, 0.9184, 0.7777], ["O", 0.9862, 0.5926, 0.2224], ["Al", 0.8879, 0.9969, 0.676], ["O", 0.381, 0.4082, 0.6103], ["O", 0.1697, 0.6102, 0.3366], ["O", 0.0141, 0.9331, 0.6026], ["Zr", 0.1065, 0.2098, 0.6829], ["Al", 0.3526, 0.9837, 0.721], ["O", 0.6789, 0.1919, 0.1613], ["O", 0.3933, 0.6467, 0.4398], ["O", 0.0237, 0.2858, 0.8554], ["Al", 0.8951, 0.8905, 0.2705], ["O", 0.8836, 0.769, 0.1663], ["Al", 0.7244, 0.1614, 0.5126], ["O", 0.7271, 0.6045, 0.1115], ["O", 0.7874, 0.3869, 0.7435], ["Zr", 0.7061, 0.8386, 0.8695], ["O", 0.5603, 0.5002, 0.7651], ["O", 0.4579, 0.0747, 0.7781], ["Zr", 0.7097, 0.0618, 0.0445], ["Al", 0.3175, 0.5611, 0.3373], ["O", 0.9906, 0.0807, 0.765], ["O", 0.2056, 0.1754, 0.2591], ["O", 0.3446, 0.451, 0.8832], ["O", 0.7683, 0.0902, 0.6536], ["O", 0.713, 0.5234, 0.5033], ["O", 0.6684, 0.0059, 0.8461], ["Al", 0.6652, 0.4598, 0.088], ["Zr", 0.3732, 0.7493, 0.5722], ["O", 0.8991, 0.2454, 0.2584], ["O", 0.3621, 0.1774, 0.4706], ["O", 0.2393, 0.2777, 0.7657], ["O", 0.8622, 0.8672, 0.7645], ["O", 0.8468, 0.1291, 0.9676], ["Zr", 0.6825, 0.7594, 0.1991], ["Al", 0.1052, 0.8817, 0.4827], ["O", 0.9148, 0.6257, 0.9519], ["O", 0.5405, 0.7623, 0.8391], ["Zr", 0.0925, 0.7448, 0.2164], ["O", 0.7362, 0.4168, 0.9539], ["O", 0.9595, 0.4554, 0.4335], ["O", 0.1103, 0.1751, 0.4953], ["O", 0.3666, 0.6664, 0.9934], ["Al", 0.3857, 0.7368, 0.8571], ["Al", 0.6187, 0.1062, 0.7311], ["O", 0.0648, 0.2127, 0.0609], ["Al", 0.3374, 0.9274, 0.287], ["O", 0.3025, 0.4044, 0.3665], ["O", 0.5762, 0.124, 0.5777], ["O", 0.2791, 0.7944, 0.2284], ["O", 0.7603, 0.8316, 0.3557], ["O", 0.9452, 0.5474, 0.7365], ["O", 0.4625, 0.9714, 0.3597], ["O", 0.5278, 0.1006, 0.0174], ["O", 0.0478, 0.9411, 0.1881], ["O", 0.8571, 0.1044, 0.4284], ["Al", 0.3828, 0.4999, 0.041], ["Al", 0.2262, 0.1257, 0.4069], ["Al", 0.597, 0.65, 0.737], ["Zr", 0.1485, 0.0548, 0.1151], ["O", 0.0093, 0.8301, 0.3709], ["O", 0.6508, 0.1675, 0.3705], ["Al", 0.3992, 0.3381, 0.4778], ["Zr", 0.8634, 0.4652, 0.5942], ["O", 0.6363, 0.6367, 0.332], ["Al", 0.9866, 0.3186, 0.1543], ["O", 0.867, 0.6828, 0.5752], ["Al", 0.056, 0.5052, 0.3259], ["O", 0.0562, 0.7451, 0.7974], ["O", 0.8072, 0.0059, 0.2037], ["O", 0.4299, 0.2468, 0.2181], ["Al", 0.636, 0.4829, 0.3718], ["Zr", 0.9104, 0.4407, 0.8826], ["O", 0.2053, 0.7939, 0.5642], ["Al", 0.8855, 0.6065, 0.1049], ["O", 0.7953, 0.3039, 0.5116], ["O", 0.217, 0.9698, 0.3937], ["O", 0.5325, 0.3701, 0.4036], ["O", 0.3288, 0.1947, 0.9813], ["O", 0.7444, 0.6771, 0.7808], ["O", 0.5166, 0.7966, 0.1645], ["O", 0.4173, 0.9331, 0.5889], ["Al", 0.9013, 0.7032, 0.7315], ["O", 0.5795, 0.7244, 0.5981], ["O", 0.3007, 0.861, 0.8092], ["O", 0.5242, 0.4449, 0.0354], ["Al", 0.7812, 0.1388, 0.2815], ["Al", 0.6541, 0.3863, 0.8252], ["Al", 0.4682, 0.053, 0.4892], ["O", 0.0965, 0.3705, 0.2577], ["O", 0.3774, 0.6422, 0.7264], ["O", 0.3237, 0.0111, 0.1501], ["Zr", 0.2001, 0.3458, 0.9258], ["O", 0.9969, 0.3276, 0.6141], ["O", 0.7085, 0.8699, 0.0383], ["O", 0.1242, 0.7226, 0.0471], ["O", 0.2122, 0.0422, 0.6949], ["Zr", 0.9565, 0.2633, 0.4362]]}, "structure_after_r2scan": {"lattice_angstrom": [[11.268, 0.064, 0.072], [0.064, 11.118, 0.055], [0.072, 0.055, 11.331]], "sites_fractional": [["O", 0.2674, 0.3972, 0.0941], ["O", 0.667, 0.4084, 0.2392], ["Zr", 0.7168, 0.7085, 0.4839], ["Al", 0.068, 0.6528, 0.9243], ["Al", 0.4612, 0.173, 0.8955], ["O", 0.1048, 0.4996, 0.9105], ["O", 0.5833, 0.2459, 0.8182], ["Al", 0.4107, 0.1375, 0.1121], ["Al", 0.2615, 0.3255, 0.235], ["O", 0.9218, 0.4339, 0.0731], ["Al", 0.578, 0.2733, 0.2716], ["O", 0.3827, 0.5706, 0.1961], ["O", 0.1008, 0.0164, 0.9389], ["Al", 0.9911, 0.1417, 0.919], ["Al", 0.4016, 0.4786, 0.7418], ["Al", 0.3902, 0.7182, 0.1411], ["Zr", 0.1097, 0.9193, 0.776], ["O", 0.9905, 0.5914, 0.2181], ["Al", 0.8882, 0.9967, 0.6769], ["O", 0.3801, 0.4088, 0.6114], ["O", 0.1682, 0.6115, 0.338], ["O", 0.0154, 0.9336, 0.6032], ["Zr", 0.1075, 0.2118, 0.6824], ["Al", 0.3532, 0.9848, 0.7196], ["O", 0.6774, 0.1935, 0.1614], ["O", 0.3935, 0.6462, 0.4391], ["O", 0.0236, 0.2866, 0.854], ["Al", 0.8948, 0.8915, 0.2733], ["O", 0.8846, 0.7702, 0.1689], ["Al", 0.7229, 0.1594, 0.5108], ["O", 0.7284, 0.6052, 0.1122], ["O", 0.7883, 0.3875, 0.7453], ["Zr", 0.7051, 0.8364, 0.8713], ["O", 0.5595, 0.499, 0.7653], ["O", 0.458, 0.0729, 0.7794], ["Zr", 0.7109, 0.0628, 0.0442], ["Al", 0.3167, 0.5629, 0.3377], ["O", 0.9893, 0.0805, 0.7649], ["O", 0.2083, 0.1738, 0.2585], ["O", 0.3464, 0.4479, 0.8851], ["O", 0.7671, 0.0888, 0.6516], ["O", 0.7109, 0.5226, 0.5042], ["O", 0.6695, 0.0065, 0.8465], ["Al", 0.666, 0.4596, 0.0892], ["Zr", 0.3728, 0.7466, 0.5729], ["O", 0.8988, 0.2465, 0.2578], ["O", 0.36, 0.1774, 0.4714], ["O", 0.2379, 0.2785, 0.7667], ["O", 0.858, 0.8651, 0.7621], ["O", 0.8486, 0.1313, 0.9692], ["Zr", 0.6843, 0.7614, 0.2001], ["Al", 0.1049, 0.8795, 0.4827], ["O", 0.9144, 0.6301, 0.952], ["O", 0.5393, 0.763, 0.8379], ["Zr", 0.093, 0.7459, 0.2137], ["O", 0.7368, 0.4159, 0.9547], ["O", 0.955, 0.4562, 0.4303], ["O", 0.1094, 0.1754, 0.4945], ["O", 0.3687, 0.6658, 0.9944], ["Al", 0.3852, 0.7365, 0.8575], ["Al", 0.618, 0.1055, 0.73], ["O", 0.0677, 0.2158, 0.0592], ["Al", 0.3379, 0.9252, 0.2876], ["O", 0.2999, 0.4043, 0.3679], ["O", 0.575, 0.1215, 0.577], ["O", 0.2803, 0.7923, 0.2289], ["O", 0.7594, 0.8334, 0.3562], ["O", 0.9472, 0.5467, 0.7358], ["O", 0.4615, 0.9722, 0.3586], ["O", 0.529, 0.1007, 0.0182], ["O", 0.0508, 0.943, 0.1861], ["O", 0.8562, 0.1014, 0.4255], ["Al", 0.3833, 0.498, 0.0413], ["Al", 0.2258, 0.1252, 0.4066], ["Al", 0.598, 0.6498, 0.737], ["Zr", 0.1527, 0.0556, 0.1114], ["O", 0.01, 0.8311, 0.3708], ["O", 0.6499, 0.1672, 0.3703], ["Al", 0.3966, 0.3391, 0.4791], ["Zr", 0.8628, 0.4658, 0.5945], ["O", 0.6372, 0.6386, 0.3336], ["Al", 0.9884, 0.32, 0.1549], ["O", 0.865, 0.681, 0.5751], ["Al", 0.0558, 0.5058, 0.3264], ["O", 0.0551, 0.7461, 0.7959], ["O", 0.8076, 0.0064, 0.2025], ["O", 0.4294, 0.248, 0.2178], ["Al", 0.6347, 0.4831, 0.3739], ["Zr", 0.9098, 0.4421, 0.8827], ["O", 0.2051, 0.7917, 0.5657], ["Al", 0.8869, 0.6063, 0.1049], ["O", 0.7947, 0.3023, 0.5127], ["O", 0.2177, 0.9674, 0.3949], ["O", 0.5299, 0.3705, 0.4045], ["O", 0.3283, 0.1918, 0.9832], ["O", 0.7439, 0.6734, 0.7817], ["O", 0.5177, 0.7967, 0.163], ["O", 0.417, 0.932, 0.5881], ["Al", 0.9006, 0.703, 0.7298], ["O", 0.5782, 0.7244, 0.599], ["O", 0.299, 0.8627, 0.8097], ["O", 0.526, 0.4447, 0.0364], ["Al", 0.7807, 0.1403, 0.2798], ["Al", 0.6549, 0.3859, 0.8276], ["Al", 0.4679, 0.0526, 0.488], ["O", 0.0965, 0.3698, 0.2583], ["O", 0.3747, 0.6416, 0.729], ["O", 0.3262, 0.0082, 0.1495], ["Zr", 0.1993, 0.3453, 0.9275], ["O", 0.9957, 0.3283, 0.6112], ["O", 0.7108, 0.8707, 0.0385], ["O", 0.1253, 0.7266, 0.0445], ["O", 0.213, 0.0442, 0.6915], ["Zr", 0.9548, 0.2618, 0.4351]]}, "run_times": ["r²SCAN and HSE06 on the channel's crystal in our DFT code (8 atoms): 8 s on 16 vCPUs (Intel Xeon).", "melt, quench and vibrations of the glass with PET-MAD, 6 runs (114 atoms): 2,028 to 2,134 s each on 4 vCPUs (AMD EPYC).", "r²SCAN relaxation of the glass in our DFT code, 6 runs (114 atoms): 77 to 222 s each on 16 vCPUs (AMD EPYC, Intel Xeon).", "levels of the glass in our DFT code, once with HSE06 and twice with dielectric-dependent PBE0, 6 runs (114 atoms): 200 to 488 s each on 16 vCPUs (AMD EPYC, Intel Xeon).", "melt and quench of the insulator on the channel with PET-MAD, 10 runs (286 atoms): 795 to 2,167 s each on 16 vCPUs (AMD EPYC, Intel Xeon).", "r²SCAN relaxation of the stack in our DFT code, 10 runs (382 atoms): 193 to 562 s each on 16 vCPUs (AMD EPYC, Intel Xeon)."]}